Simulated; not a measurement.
{"formula": "Pt2NbGe", "space_group": "Pmma", "property": "Bader charges", "method": {"name": "r²SCAN, with Bader's analysis of the density", "program": "our DFT code", "known_error": "In our tests on over 100 crystals, our DFT code's and VASP's mean charges of an element differed by 0.01 e in the median, and by about 0.3 e at most, in perchlorates, where our DFT code's match a calculation with all the electrons."}, "notes": ["A Bader charge is not an oxidation state: in a salt it's usually smaller, and in an alloy it also counts how the atoms share the space.", "Our own script averages the atoms' charges, and gives any maximum of the density on a bond between two like atoms of a non-metal or metalloid to those atoms.", "Electrons between the atoms, as in an electride, count as an atom's unless the density has a maximum there.", "The values leave out spin–orbit coupling."], "values": {"mean_charges_e": {"Pt": -0.78, "Nb": 1.38, "Ge": 0.18}, "mean_basin_volumes_Å3": {"Pt": 19.3, "Nb": 12.4, "Ge": 15.3}}, "structure": {"cell": {"a": 7.299, "b": 2.882, "c": 6.31}, "sites": [["Pt", "4i", 0.0587, 0, 0.2227], ["Nb", "2f", 0.25, 0.5, 0.9202], ["Ge", "2e", 0.25, 0, 0.553]], "relaxed_in": "r²SCAN", "starting_structure": "a calculated one from the Alexandria database"}, "ground_state": {"method": "r²SCAN", "program": "our DFT code", "energy_above_hull_meV_per_atom": 58, "magnetic_order": "none"}, "run_times": {"this_property": ["Our DFT code, r²SCAN single point with Bader charges (8 atoms, 650 k-points): 33 s on 4 vCPUs (AMD EPYC)."]}}